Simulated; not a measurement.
{"formula": "CsCaICl2", "space_group": "P4/mmm", "property": "effective masses", "method": {"name": "r²SCAN+rVV10 without spin–orbit coupling or phonons, as the bare bands' conductivity masses, averaged over each edge's carriers at 300 K", "program": "The DFT code and BoltzTraP2 26.3.1", "known_error": "In our tests against HSE06 with spin–orbit coupling, r²SCAN's mean masses were 8% off for the electrons of 12 semiconductors and 13% off for the holes of nine, which were mostly too light."}, "notes": ["A carrier's mass is the harmonic mean over directions.", "The distance to the next band is the least at one k-point, among the states within 0.1 eV of the edge.", "Spin–orbit coupling on its heavy atoms can change the masses markedly.", "Spin–orbit coupling splits a degenerate valence top, and can make the holes' density-of-states mass lighter.", "The remaining notes are on the crystal's structure and ground state.", "The gap of a halide in r²SCAN+rVV10 is typically 25 to 35% too narrow, by our tests.", "With spin–orbit coupling a gap in r²SCAN+rVV10 is usually too narrow, so it needn't be nearer the real one than the gap without."], "structure": {"cell": {"a": 5.407, "c": 6.138}, "sites": [["Cs", "1a", 0, 0, 0], ["Ca", "1d", 0.5, 0.5, 0.5], ["I", "1c", 0.5, 0.5, 0], ["Cl", "2e", 0, 0.5, 0.5]], "relaxed_in": "r²SCAN+rVV10", "starting_structure": "a calculated one from the Alexandria database"}, "values": {"electron_mass_mₑ": 0.72, "electron_masses_by_direction_mₑ": {"in the ab plane": 0.93, "along c": 0.5}, "electron_density_of_states_mass_mₑ": 1.4, "effective_density_of_conduction_states_at_300_K_per_cm3": 4e+19, "conduction_bottom_at": "Γ", "distance_to_the_next_conduction_band_eV": 0.0, "hole_mass_mₑ": 1.7, "hole_masses_by_direction_mₑ": {"in the ab plane": 2.2, "along c": 1.1}, "hole_density_of_states_mass_mₑ": 2.8, "effective_density_of_valence_states_at_300_K_per_cm3": 1.2e+20, "valence_top_at": "A", "distance_to_the_next_valence_band_eV": 0.0}, "ground_state": {"method": "r²SCAN+rVV10", "program": "dft", "energy_above_hull_meV_per_atom": 43, "magnetic_order": "none"}, "notes_on_the_results": {"notes": ["Two bands meet at the conduction bottom, to within 5 meV.", "Two bands meet at the valence top, to within 5 meV."]}, "run_times": {"this_property": ["r²SCAN+rVV10 single point with band energies, 2 runs (5 atoms, 54 k-points): 10 s (bands at 62 k-points) and 11 s (bands at 42 k-points) on 4 vCPUs (Intel Xeon).", "r²SCAN+rVV10 single point with band energies, 4 runs (5 atoms, 54 k-points): from 3 s (bands at 203 k-points) to 7 s (bands at 320 k-points) on 16 vCPUs, summing to 21 s.", "BoltzTraP2, band interpolation and Boltzmann transport (5 atoms, 8 bands, 516 irreducible k-points): 14 s on 4 vCPUs (AMD EPYC).", "Together these used 7.9 vCPU-minutes."]}}